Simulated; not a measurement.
{"formula": "V2AlC", "space_group": "P6_3/mmc", "property": "the optical frequencies, with the atoms that move in each", "method": {"name": "lattice dynamics at Γ, starting from the crystal as relaxed in HSE06+D3", "program": "our DFT code", "run_in": "HSE06+D3", "as_run": ["Our DFT code calculated the vibrations at Γ from displacements in HSE06+D3, for the relaxed crystal. No second code here has checked a metal's vibrations in a hybrid."], "in_general": "The harmonic frequencies at the zone centre of the primitive cell are calculated in the ground state's own method and magnetic order, for a metal or an insulator. They leave out the longitudinal shift, anharmonicity and the rest of the zone, so they can't show that a crystal is stable. Against 15 or more crystals' measurements, r²SCAN's and HSE06's highest frequency was typically 2 or 3% off, more if soft. Our DFT code gives the force constants, or VASP the forces on displaced atoms, from which our own scripts take them. The scripts impose the crystal's symmetry and the acoustic sum rule, and find the modes."}, "notes": ["Our DFT code calculated the vibrations at Γ from displacements in HSE06+D3, for the relaxed crystal. No second code here has checked a metal's vibrations in a hybrid."], "values": {"lowest_optical_vibration_at_Γ_in_cm⁻¹": 121, "highest_vibration_at_Γ_without_the_longitudinal_shift_in_cm⁻¹": 753}, "structure": {"cell": {"a": 2.831, "c": 12.823}, "sites": [["V", "4f", "1/3", "2/3", 0.586], ["Al", "2c", "1/3", "2/3", 0.25], ["C", "2a", 0, 0, 0]], "relaxed_in": "HSE06+D3", "starting_structure": "a calculated one from the Materials Project"}, "notes_on_the_results": {"notes": ["Optical vibrations at Γ in cm⁻¹, each with the element that has the largest share of its kinetic energy: 121 (×2, 90% V), 174 (×2, 85% Al), 182 (90% V), 216 (×2, 81% Al), 278 (×2, 100% V), 282 (60% Al), 282 (×2, 85% V), 390 (81% Al), 393 (100% V), 431 (60% V), 718 (90% C), 721 (90% C), 752 (×2, 90% C), 753 (×2, 90% C).", "Each element's frequency in cm⁻¹, if one of its atoms moved in every primitive cell, all in step, with the other atoms held, as a root mean square over sites and directions: V 293, Al 257 and C 704. That leaves out the forces between an atom and its own copies, the nearest 2.8 Å away, so an atom that moved alone could be far faster. The root mean square of all the frequencies at Γ, with the three acoustic ones as zero, is 428 cm⁻¹."]}, "run_times": {"this_calculation": ["Our DFT code, HSE06+D3 finite-difference Γ-point phonons with their ground state (8 atoms, 1,156 k-points): 10 min on 32 vCPUs (AMD EPYC).", "Our DFT code, r²SCAN+rVV10 single point with band energies (8 atoms, 588 k-points, bands at 192 k-points): 16 s on 16 vCPUs (Intel Xeon).", "Together these used 5.6 vCPU-hours."]}}